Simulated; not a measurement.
{"formula": "Rb2MgBr4", "space_group": "I4/mmm", "property": "effective masses", "method": {"name": "r²SCAN+rVV10 without spin–orbit coupling or phonons, as the bare bands' conductivity masses, averaged over each edge's carriers at 300 K", "program": "The DFT code and BoltzTraP2 26.3.1", "known_error": "In our tests against HSE06 with spin–orbit coupling, r²SCAN's mean masses were 8% off for the electrons of 12 semiconductors and 13% off for the holes of nine, which were mostly too light."}, "notes": ["A carrier's mass is the harmonic mean over directions.", "The distance to the next band is the least at one k-point, among the states within 0.1 eV of the edge.", "Coordinates of k are in the reciprocal axes of the conventional cell.", "The remaining notes are on the crystal's structure and ground state.", "The gap of a halide in r²SCAN+rVV10 is typically 25 to 35% too narrow, by our tests."], "caution": "The crystal's structure or ground state is in some doubt; see the notes after the results.", "values": {"electron_mass_mₑ": 0.36, "electron_masses_by_direction_mₑ": {"in the ab plane": 0.34, "along c": 0.43}, "electron_density_of_states_mass_mₑ": 0.36, "effective_density_of_conduction_states_at_300_K_per_cm3": 5.4e+18, "conduction_bottom_at": "Γ", "distance_to_the_next_conduction_band_eV": 0.83, "hole_mass_mₑ": 2.9, "hole_masses_by_direction_mₑ": {"in the ab plane": 3.3, "along c": 2.3}, "hole_density_of_states_mass_mₑ": 5.1, "effective_density_of_valence_states_at_300_K_per_cm3": 2.9e+20, "valence_top_at": "zone-boundary point k = (0.5, 0.5, 0)", "distance_to_the_next_valence_band_eV": 0.01}, "structure": {"cell": {"a": 5.262, "c": 16.884}, "sites": [["Rb", "4e", 0, 0, 0.3584], ["Mg", "2a", 0, 0, 0], ["Br", "4c", 0, 0.5, 0], ["Br", "4e", 0, 0, 0.1586]], "relaxed_in": "r²SCAN+rVV10", "starting_structure": "a calculated one, made by putting other elements into a structure from the Materials Project or the Crystallography Open Database and relaxing it with the learned potential PET-OMat"}, "ground_state": {"method": "r²SCAN+rVV10", "program": "dft", "energy_above_hull_meV_per_atom": 8, "magnetic_order": "none"}, "notes_on_the_results": {"notes": ["The remaining notes are on the crystal's structure and ground state.", "Learned potentials relaxed some other structures of this formula and put them higher, and DFT didn't calculate them, so one may still be lower."]}, "run_times": {"this_property": ["r²SCAN+rVV10 single point with band energies, 2 runs (7 atoms, 36 k-points): 9 s (bands at 30 k-points) and 13 s (bands at 83 k-points) on 4 vCPUs (AMD EPYC).", "r²SCAN+rVV10 single point with band energies, 4 runs (7 atoms, 36 k-points): from 5 s (bands at 234 k-points) to 9 s (bands at 320 k-points) on 16 vCPUs (AMD EPYC), summing to 28 s.", "BoltzTraP2, band interpolation and Boltzmann transport (7 atoms, 5 bands, 489 irreducible k-points): 17 s on 4 vCPUs (AMD EPYC).", "Together these used 10 vCPU-minutes."]}}